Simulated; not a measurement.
{"formula": "Ba3Pt4Ge4", "space_group": "Immm", "property": "optical response and colour of a metal", "method": {"name": "r²SCAN", "program": "dft", "known_error": "In our tests on 21 metals, its reflectance near 633 nm missed the measured one by 4 percentage points in the median, but by 19 to 28 in copper, TiN and AuAl₂, and in an earlier test by 38 in VN."}, "notes": ["The spectrum is that of independent particles, without local fields or spin–orbit coupling. The free electrons' damping isn't calculated, but taken as 0.1 eV. The transitions between bands are smeared by 0.1 eV, and their lifetimes, which would smooth peaks and dips, are left out.", "A reflectance is a flat surface's at normal incidence, and the colour is that of its mirror reflection in daylight. They and ε are means over polarisations. The film is free-standing and has that mean ε, and the sunlight is AM1.5G. The sphere is far smaller than the wavelength, and a value for a range is a mean over photon energy.", "The lowest plasmon is taken as the first energy at which ε₁ rises through zero with an ε₂ under 2, or under 5 if that zero is sharp. The strongest peak of energy loss can lie far higher. Over 8 eV ε₁ often grazes zero, so the plasmon can be many eV wide, and another zero could have counted. Its energy hasn't been tested against measurement."], "structure": {"cell": {"a": 4.441, "b": 4.709, "c": 24.955}, "sites": [["Ba", "2a", 0, 0, 0], ["Ba", "4j", 0.5, 0, 0.1464], ["Pt", "4i", 0, 0, 0.2462], ["Pt", "4j", 0.5, 0, 0.3992], ["Ge", "4i", 0, 0, 0.45], ["Ge", "4j", 0.5, 0, 0.2964]], "relaxed_in": "r²SCAN", "starting_structure": "a calculated one from the Alexandria database"}, "values": {"unscreened_plasma_energy_of_free_electrons_eV": 3.24, "least_unscreened_plasma_energy_over_polarisations_eV": 2.28, "polarisation_of_plasmon_and_onset": "along a", "lowest_plasmon_eV": 12.26, "interband_onset_eV": null, "reflectance_percent": {"450 nm": 34, "550 nm": 57, "633 nm": 55, "650 nm": 55}, "permittivity_at_633_nm": {"ε1": -4.4, "ε2": 12}, "interband_ε2": {"0.5 eV": 58, "0.75 eV": 27, "1 eV": 26, "1.25 eV": 27, "1.5 eV": 23, "2 eV": 11, "3 eV": 7.3, "5 eV": 6.9}, "plasmonic_quality_−ε1/ε2_at_633_nm": 0.37, "colour_CIELAB": {"L*": 79, "a*": -6, "b*": 20, "C*": 21}, "sunlight_absorbed_by_an_opaque_piece_percent": 46, "daylight_through_a_10_nm_film_percent": 41, "width_of_hyperbolic_range_eV": 0.0, "absorption_of_a_small_sphere_in_water_um2_per_um3": {"400 to 700 nm": 25, "700 to 1350 nm": 7.2}, "mean_interband_ε2_from_800_to_2500_nm": 29}, "ground_state": {"method": "r²SCAN", "program": "dft", "energy_above_hull_meV_per_atom": 111, "magnetic_order": "none"}, "notes_on_the_results": {"notes": ["The free electrons' plasma energy is 3.24 eV (3.8 along a, 3.4 along b and 2.3 along c). The plasmon is given for light polarised along a, where the crystal conducts best. That polarisation's ε₁ first rises through zero at 1.17 eV, but with an ε₂ of 23 that is too damped to count as a plasmon. The lowest zero that is sharp, or has little loss, is the plasmon at 12.26 eV. By axis, the lowest plasmons are: none under 8 eV (a zero at 1.17 eV is too damped) along a, none under 8 eV (a zero at 1.44 eV is too damped) along b and 5.35 eV (a zero at 0.23 eV is too damped) along c.", "Up to 8 eV, the mean ε₂ of the transitions between bands has a local peak of 8.4 at 4.3 eV. For light polarised along a, the ε₂ of the transitions between bands is already over 1 at 0.3 eV, the lowest energy that is looked at, so no onset is given. A clear window, in which it stays under 1 just above the plasmon, is looked for only where the plasmon lies under 5 eV.", "At 633 nm, by axis, ε is −4.9 + 16i along a, 7.2 + 7.8i along b and −15 + 11i along c. Depending on the polarisation, it reflects 57% along a, 32% along b and 77% along c, a contrast of 45 points.", "Between 0.5 and 5 eV, a small sphere of it in water absorbs with its most prominent peak at 2.60 eV, where its cross-section for each volume is 43 μm² per μm³ and ε is −2.7 + 3.8i for the polarisation that absorbs most. By 5 eV that cross-section has risen further, to 56. The sphere's plasmon needs ε₁ near −3.5 and a small ε₂.", "From 5.86 eV to 7.50 eV, ε₁ is negative for one polarisation and positive for another, and that is the widest of several such stretches. But to count as hyperbolic it has to be larger in size than ε₂ in both, and no such range is 0.05 eV wide. Within that stretch it comes nearest at 7.28 eV, where ε is −0.64 + 4.1i along a, 0.72 + 4.9i along b and −0.02 + 4.9i along c."]}, "run_times": {"this_property": ["r²SCAN single point with independent-particle optics (11 atoms, 240 k-points, 191 bands, k·p interpolation between the k-points): 5.4 min on 4 vCPUs (AMD EPYC)."]}}